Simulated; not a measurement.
{"formula": "MgTa2O6", "space_group": "P4_2/mnm", "property": "the electronic and static permittivities, Born charges and optical vibrations at Γ", "method": {"name": "the dielectric response, starting from the crystal as relaxed in revPBE+D3", "program": "our DFT code", "run_in": "revPBE+D3", "as_run": ["Our DFT code calculated the response to a field and the vibrations at Γ by perturbation theory in revPBE+D3, for the relaxed crystal. The k-mesh may be coarse for the vibrations. It wasn't refined further, since a small error in their forces would change the static permittivity by under 4%."], "by_quantity": ["birefringence: revPBE+D3, of the electrons alone, at long wavelengths; in size", "refractive index: revPBE+D3, of the electrons alone, at long wavelengths"], "in_general": "Perturbation theory gives the electronic permittivity and, except in most magnets, the Born charges. Where it can't take the ground state's functional, another stands in. Harmonic vibrations give the ions' part. Against measurements, r²SCAN's electronic permittivity was typically 5% off (HSE06's 2%), at worst 31% high or 66% low, and the top frequency 3%. Across 120 crystals, r²SCAN's static permittivity was typically 4% off below 20, and 21% above. Our DFT code gives the electrons' response and force constants. A repeat uses VASP. Our own scripts take slopes where runs give only forces or Berry phases, impose symmetry and sum rules, find the modes, and apply Gonze and Lee's formulas."}, "notes": ["Our DFT code calculated the response to a field and the vibrations at Γ by perturbation theory in revPBE+D3, for the relaxed crystal. The k-mesh may be coarse for the vibrations. It wasn't refined further, since a small error in their forces would change the static permittivity by under 4%."], "structure": {"cell": {"a": 4.741, "c": 9.217}, "sites": [["Mg", "2a", 0, 0, 0], ["Ta", "4e", 0, 0, 0.3323], ["O", "4f", 0.3098, 0.3098, 0], ["O", "8j", 0.2976, 0.2976, 0.3247]], "relaxed_in": "revPBE+D3", "starting_structure": "a measured one from the Crystallography Open Database"}, "values": {"electronic_permittivity": 5.04, "static_permittivity": 33.3, "refractive_index": 2.245, "birefringence": 0.102, "lowest_optical_vibration_at_Γ_in_cm⁻¹": 23, "highest_vibration_at_Γ_without_the_longitudinal_shift_in_cm⁻¹": 871, "highest_vibration_at_Γ_with_the_longitudinal_shift_in_cm⁻¹": 871}, "notes_on_the_results": {"notes": ["Electronic permittivity ε∞, with the ions held: 4.88 in the plane of a and b and 5.35 along c, with a mean of 5.04. Well below the gap and above the vibrations, the mean gives a refractive index of 2.245, and the birefringence is 0.102, with the higher index for a field along c.", "Born charges in e, as means over directions: Mg +2.39 (principal values +2.08, +2.52 and +2.58), Ta +7.17 (principal values +6.07, +7.66 and +7.78), O1 −2.60 (principal values −4.14, −2.40 and −1.26), O2 −2.88 (principal values −5.42, −1.90 and −1.33).", "Static permittivity, with the ions free and the cell held: 32.7 in the plane of a and b and 34.5 along c, with a mean of 33.3. Of the 28.2 that the ions add to the mean, 14.4 comes from the vibration at 207 cm⁻¹ (kinetic energy 76% O and 22% Ta), 9.08 from that at 269 cm⁻¹ (78% O and 21% Ta) and 2.44 from that at 513 cm⁻¹ (94% O). The polar vibrations' mean frequency, weighted by what each adds and taken over inverse squares, is 240 cm⁻¹.", "Optical vibrations at Γ, without the longitudinal shift, run from 23 to 871 cm⁻¹, and number 51. The lowest one's kinetic energy is 100% Ta, and the highest one's 99% O. With the field that a long polar wave brings, the polar vibrations reach 864 cm⁻¹ at most, so the highest frequency is still the 871 of one that isn't polar."]}, "run_times": {"this_calculation": ["Our DFT code, revPBE+D3 DFPT Γ-point phonons, permittivity and Born charges with their ground state (18 atoms, 75 k-points, 75-point k-mesh for the density and further k-points of its own for the field's response): 55 s on 16 vCPUs (Intel Xeon)."]}}